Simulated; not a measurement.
{"film": "amorphous In–Ga–Zn oxide (In:Ga:Zn = 1:2:1)", "defect": "an oxygen vacancy", "method": "Plane-wave PAW DFT in VASP 6.6.1, with the potentials In_d, Ga_d_GW, Zn, O and H, at 450 eV, in a periodic amorphous cell of about 72 metal atoms, made self-consistent at the one k-point (¼, ¼, ¼). Each run begins with a rough one in PBEsol, which in a charged cell gives a BRMIX warning, as it starts from neutral atoms. Every run is a single point at a structure that r²SCAN relaxed in our DFT code, in a cell that a learned potential had quenched. A defect's structure is a minimum from a search about one site. It needn't be the lowest there, nor its charge the stable one. The cell has one defect for about 100 O, and a uniform background cancels any charge. Its O are matched to the perfect film's by the least movement, which also names any vacant site, and a distance from the defect is from the nearest of that site and its H. r²SCAN and LAK are meta-GGAs, and HSE06 is a screened hybrid. A shift is a core electron's binding energy, as XPS sees it, less its element's mean in the perfect cell. An initial-state shift has no hole, and is that of the depth of r²SCAN's 1s level, for the metals too. A shift with the hole comes from the cost in total energy of taking an electron from one atom's O 1s, In 3d, Ga 2p or Zn 2p shell and out of the cell, while the valence electrons relax, without spin, and the atoms and the other core electrons are held. That cost less the 1s level's depth is set against its mean over eight O, or two atoms of that metal, drawn at random from the perfect cell, and the difference is added to the initial-state shift. A defect's cell is aligned with the perfect one on the levels of the half of the atoms that lie furthest from the defect. The atoms described are any hydroxyl's O, the nearest metal to any H on metal and, where electrons are trapped, the nearby metal or pair of metals whose spheres gain most s electrons in r²SCAN. Beside an H, those must also match the metals that hold the electrons in our DFT code. If that leaves no O or no metal, the most changed one is added, which is that within 4 Å whose 1s level the defect moves most, up or down. In, Ga and Zn count as bonded to O within 2.65, 2.35 and 2.5 Å, and to H within 2.45, 2.2 and 2.25, and H to O within 1.3.", "film's_making": "The film is modelled by 8 cubic, periodic and stoichiometric cells of 171 atoms, with no surface and no hydrogen of their own. A learned potential cooled each from a melt, at 10 K/ps from 1,900 to 700 K, at no pressure. r²SCAN relaxed the cells to zero pressure, though a cube keeps a shear stress of about 1 GPa, and aged them: it put a vacancy (neutral, and +2) or a proton at each O, or a hydride beside each metal atom, relaxed, undid that and relaxed again, and kept any form that was over 0.04 eV lower with no O–O or metal–metal bond. A wider search can still find lower ones. A sputtered or ALD film isn't made so, and its structure may differ.", "known_errors": "An initial-state shift can have the wrong sign beside a defect: in our first 450 or so defects, r²SCAN's hole added 0.4 to 1.0 eV at a hydroxyl, and took 0.3 to 1.0 eV from a metal with trapped electrons, 0.2 ± 0.1 from a hydride's metal and 0.1 ± 0.2 from an O beside a vacancy. Beside a charged defect that was alone, with no free carriers, the shifts would be roughly 0.2 eV higher for each positive charge and lower for each negative one, which can be 100% of them, and that isn't added. The few drawn atoms leave the zero of the shifts with a hole unsure by about 0.04 eV, or 8% of a shift of 0.5 eV. In five defects' cells, a cutoff of 600 eV or four k-points moved r²SCAN's shifts by at most 0.01 eV, or 2% of their mean size. Between gases, such shifts were within about 5% of those of PySCF with all electrons, though each metal had only two or three gases. No larger cell was tried, and no second code has repeated a film.", "lab_check": "Against hydroxyls' measured O 1s shifts in eight crystalline hydroxides and oxyhydroxides, r²SCAN's were 14% (0.16 eV) off on average, mostly too small, which passes our bar of 25%. LAK's and HSE06's were 12% off. In amorphous InGaZnO₄, ZnGa₂O₄ and ZnAl₂O₄, seven separations of O 1s from a metal's line, less the same in that metal's own oxide, were 92% (0.23 eV) off in r²SCAN, which misses that bar, though the sources themselves scatter by 0.1 to 0.3 eV. The shifts of metal–metal bonds in GaSe and InSe had the right sign and were 33% too small, but are too few for a test. No shift at a vacancy or a hydride was checked.", "series": "XPS shifts: oxygen vacancies in amorphous In–Ga–Zn oxide (In:Ga:Zn = 1:2:1)", "cell": {"name": "cell 4, site 139", "atoms_with_no_defect": "In18 Ga36 Zn18 O99", "side_Å": 12.97, "film's_density_g/cm³": 5.66}, "charge": "0", "metals_about_the_vacant_site_in_the_perfect_film": "Ga3", "atoms_within_4_Å_of_the_defect_or_described_below,_by_their_numbers_in_this_cell,_xyz_in_Å": "the vacant site: 0.00 0.00 0.00; Ga 29: -0.46 -0.76 1.26; Ga 45: 0.89 1.26 0.61; O 152: 0.70 0.39 -2.28; Ga 30: -1.11 0.11 -2.37; O 94: 0.22 2.57 -0.65; O 146: -1.04 -2.56 0.51; O 76: -2.29 1.01 -1.33; O 164: -2.42 -0.44 1.57; O 109: 2.75 0.90 0.47; O 102: 0.48 -1.41 2.76; O 134: -0.95 1.00 3.00; O 129: -1.24 -1.70 -2.62; Ga 42: 1.00 2.25 -2.30; Zn 57: -3.28 0.82 0.23; O 108: 1.05 2.63 1.89; Zn 71: 2.14 -0.82 -2.68; In 10: -1.46 -3.35 -1.39; Ga 25: -0.52 2.79 2.82", "atoms": [{"line": "O 1s of atom 152", "is": "the most changed O within 4 Å", "neighbours_(and_how_many_O_each_metal_has)": "Ga at 1.83 Å (4 O), Ga at 1.89 Å (4 O), Zn at 1.92 Å (4 O)", "from_the_defect_Å": 2.41, "in_the_perfect_film": "Ga at 1.85 Å (5 O), Ga at 1.86 Å (4 O), Zn at 1.90 Å (4 O)", "moved_from_there_Å": 0.34, "initial-state_shift_in_r²SCAN_eV": 0.24, "of_which_the_change_from_the_perfect_film_eV": 0.39, "shift_with_the_hole_eV": {"r²SCAN": 0.4, "LAK": 0.4, "HSE06": 0.39}}, {"line": "Ga 2p of atom 29", "is": "a metal with a share of the trapped electrons", "neighbours": "O at 1.88, 2.01 and 2.04 Å; nearest metal Ga at 2.52 Å", "from_the_defect_Å": 1.55, "in_the_perfect_film": "O at 1.82, 1.83, 1.91 and 1.94 Å; nearest metal Zn at 3.16 Å", "moved_from_there_Å": 0.4, "s_electrons_gained_in_r²SCAN": 0.1, "initial-state_shift_in_r²SCAN_eV": 0.43, "of_which_the_change_from_the_perfect_film_eV": 0.12, "shift_with_the_hole_eV": {"r²SCAN": 0.02, "LAK": 0.03, "HSE06": -0.01}}, {"line": "Ga 2p of atom 45", "is": "a metal with a share of the trapped electrons", "neighbours": "O at 1.88, 1.90 and 1.94 Å; nearest metal Ga at 2.52 Å", "from_the_defect_Å": 1.66, "in_the_perfect_film": "O at 1.83, 1.85, 1.86 and 1.89 Å; nearest metal Ga at 3.05 Å", "moved_from_there_Å": 0.3, "s_electrons_gained_in_r²SCAN": 0.08, "initial-state_shift_in_r²SCAN_eV": 0.2, "of_which_the_change_from_the_perfect_film_eV": -0.04, "shift_with_the_hole_eV": {"r²SCAN": -0.22, "LAK": -0.23, "HSE06": -0.26}}], "other_atoms_within_4_Å": {"columns": "the atom (and its neighbours), its distance from the defect in Å, its initial-state shift in r²SCAN, and the change in that from the perfect film, in eV", "rows": ["Ga 30 (4 O, was 5 O) 2.62 -0.31 -0.01", "O 94 (Ga3) 2.66 0.17 -0.09", "O 146 (In2GaZn) 2.81 0.42 0.01", "O 76 (GaZn2) 2.84 -0.40 0.15", "O 164 (InGa2Zn) 2.92 0.58 -0.13", "O 109 (Ga2Zn) 2.94 0.28 -0.21", "O 102 (Ga2Zn) 3.14 -0.17 -0.26", "O 134 (Ga2Zn) 3.30 -0.65 -0.10", "O 129 (InGa2) 3.36 0.23 0.21", "Ga 42 (4 O) 3.37 -0.25 0.02", "Zn 57 (4 O) 3.39 0.01 -0.07", "O 108 (InGa2) 3.40 -0.44 -0.25", "Zn 71 (4 O) 3.53 0.26 0.10", "In 10 (5 O, was 6 O) 3.91 0.20 0.29", "Ga 25 (4 O) 4.00 -0.37 -0.09"]}, "initial-state_shifts_in_r²SCAN_of_the_cell's_98_O": {"mean_change_from_the_perfect_film_of_the_10_within_4_Å_eV": -0.03, "greatest_eV": {"here": 0.85, "at_the_same_sites_in_the_perfect_film": 0.71}, "number_over_+0.8_eV": {"here": 1, "at_the_same_sites_in_the_perfect_film": 0}}, "mean_seconds_for_one_hole_on_16_vCPUs,_with_the_last_two_starting_from_r²SCAN's_orbitals": {"the start in PBEsol": 233, "r²SCAN": 391, "LAK": 432, "HSE06": 2785}, "run_times": ["r²SCAN ground state, with core levels and field gradients, in VASP, 2 runs (170 to 171 atoms): 1,108 to 1,137 s each on 16 vCPUs (AMD EPYC, Intel Xeon).", "single points with a core hole in r²SCAN, then LAK, then HSE06, in VASP, 3 runs (170 atoms): 3,607 to 4,274 s each on 16 vCPUs (AMD EPYC, Intel Xeon).", "LAK ground state, with core levels and field gradients, in VASP (170 atoms): 1,068 s on 16 vCPUs (AMD EPYC).", "HSE06 ground state, with core levels and field gradients, in VASP (170 atoms): 1,892 s on 16 vCPUs (AMD EPYC)."]}